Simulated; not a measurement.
{"formula": "IrAsSe", "space_group": "P2_13", "property": "Bader charges", "method": {"name": "r²SCAN, with Bader's analysis of the density", "program": "our DFT code", "known_error": "In our tests on over 100 crystals, our DFT code's and VASP's mean charges of an element differed by 0.01 e in the median, and by about 0.3 e at most, in perchlorates, where our DFT code's match a calculation with all the electrons."}, "notes": ["A Bader charge is not an oxidation state: in a salt it's usually smaller, and in an alloy it also counts how the atoms share the space.", "Our own script averages the atoms' charges, and gives any maximum of the density on a bond between two like atoms of a non-metal or metalloid to those atoms.", "The values leave out spin–orbit coupling.", "The remaining notes are on the crystal's structure and ground state.", "The gap in r²SCAN is typically 20 to 30% too narrow, by our tests."], "structure": {"cell": {"a": 5.972}, "sites": [["Ir", "4a", 0.005, 0.005, 0.005], ["As", "4a", 0.6193, 0.6193, 0.6193], ["Se", "4a", 0.3831, 0.3831, 0.3831]], "relaxed_in": "r²SCAN", "starting_structure": "a calculated one from the Materials Project"}, "values": {"mean_charges_e": {"Ir": -0.03, "As": 0.28, "Se": -0.24}, "mean_basin_volumes_Å3": {"Ir": 18.0, "As": 16.4, "Se": 18.8}}, "ground_state": {"method": "r²SCAN", "program": "our DFT code", "energy_above_hull_meV_per_atom": 8, "magnetic_order": "none"}, "notes_on_the_results": {"notes": ["The remaining notes are on the crystal's structure and ground state.", "The crystal lies 8 meV per atom above another structure of this formula, one from OQMD in space group Pca2_1."]}, "run_times": {"this_property": ["Our DFT code, r²SCAN single point with Bader charges (12 atoms, 250 k-points): 27 s on 4 vCPUs (AMD EPYC)."]}}